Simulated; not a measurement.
{"formula": "Sr2Co2O5", "space_group": "Pm", "property": "relaxed structure and formation energy", "method": {"name": "r²SCAN+U (U = 2.3 eV on Co)", "program": "dft", "known_error": "On oxides and halides with a U in our tests, it missed measured formation enthalpies by 0.03 eV per atom and volumes by 1% on average. Its competing phases and elements may have used any of our builds. Put on one zero, their energies agreed within 0.13 meV per atom in nine of ten, but about one magnetic run in fifty ended in another state."}, "notes": ["A learned potential took the relaxation's first steps, and DFT finished it. No distortion of lower symmetry was looked for, except any that an order of spins or orbitals brings, so the crystal may be unstable against one.", "The hull is built from a list of measured and predicted phases of these elements, in the same method. Most of those were relaxed by a learned potential and then loosely by DFT, which in a few left the potential's cell as it was.", "The energies of the metals with a U, and of O₂, F₂ and Cl₂, each have a shift that is fitted to measured formation enthalpies.", "The states at the Fermi level are averaged over about 0.1 eV.", "A label such as Sr1 counts that element's sites, in the structure's order.", "The formation energy is relative to fcc Sr (ferromagnetic in r²SCAN, unlike the real metal; the moments lower that metal by about 8 meV per Sr atom), Co's fitted energy and O₂'s fitted energy.", "r²SCAN+U can choose the wrong magnetic order, or give one to a crystal that really has none.", "With a U, an order of the d orbitals can distort a crystal far more than it really does."], "caution": "Some of these results are doubtful; see the notes after them.", "structure": {"cell": {"a": 5.369, "b": 16.111, "c": 5.511, "beta": 90.06}, "sites": [["Sr", "2c", 0, 0.1385, 0], ["Sr", "2c", 0.0017, 0.356, 0.9768], ["Sr", "2c", 0.4998, 0.1385, 0.478], ["Sr", "2c", 0.5034, 0.357, 0.4992], ["Co", "1a", 0.464, 0, 0.9261], ["Co", "1a", 0.964, 0, 0.5522], ["Co", "1b", 0.0506, 0.5, 0.4112], ["Co", "1b", 0.5422, 0.5, 0.0399], ["Co", "2c", 0.0018, 0.2427, 0.4885], ["Co", "2c", 0.5019, 0.2437, 0.9897], ["O", "1a", 0.1084, 0, 0.8714], ["O", "1a", 0.6087, 0, 0.6072], ["O", "1b", 0.385, 0.5, 0.358], ["O", "1b", 0.8968, 0.5, 0.1164], ["O", "2c", 0.0133, 0.107, 0.4536], ["O", "2c", 0.2501, 0.255, 0.2384], ["O", "2c", 0.2521, 0.2447, 0.7373], ["O", "2c", 0.4937, 0.3952, 0.9505], ["O", "2c", 0.5124, 0.1072, 0.024], ["O", "2c", 0.7512, 0.2547, 0.2413], ["O", "2c", 0.7528, 0.2442, 0.739], ["O", "2c", 0.9852, 0.4003, 0.5355]], "relaxed_in": "r²SCAN+U (U = 2.3 eV on Co)", "before_relaxation": {"source": "a calculated one from the Open Quantum Materials Database", "space_group": "Pnma", "cell": {"a": 5.383, "b": 15.842, "c": 5.511}, "sites": [["Sr", "8d", 0.0003, 0.1098, 0.4894], ["Co", "4a", 0, 0, 0], ["Co", "4c", 0.0303, 0.25, 0.9397], ["O", "4c", 0.3816, 0.25, 0.876], ["O", "8d", 0.0148, 0.6424, 0.9641], ["O", "8d", 0.2488, 0.0056, 0.7482]]}}, "values": {"formation_energy_eV_per_atom": -2.084, "energy_above_hull_meV_per_atom": 25, "band_gap_eV": 0.0, "states_at_fermi_level_per_eV_per_atom": 0.07, "unenhanced_sommerfeld_coefficient_mJ_per_K2_per_mol_of_atoms": 0.16, "density_g_per_cm3": 5.2, "volume_Å3_per_atom": 13.24, "magnetic_order": "ferrimagnetic", "kind_of_order_is_decided_in_this_method": false, "net_moment_μB_per_formula_unit": 0.0, "dimensions_of_bonding": 3, "is_polar": true, "nearest_neighbours_Å": {"Co–O": 1.78, "Sr–O": 2.41}, "neighbours": {"Sr1, Sr3 and Sr4": "9 O at 2.41 to 3.09 Å", "Sr2": "9 O (8 at 2.51 to 2.80 and 1 at 3.16 Å) [1 more O at 3.74 Å]", "Co1, Co2 and Co4": "4 O at 1.78 to 1.95 Å [CoO₄, with angles of 101 to 144°]", "Co3": "4 O (2 at 1.78 and 2 at 1.82 Å) [CoO₄ tetrahedron, angles 105 to 129°]", "Co5": "6 O (4 at 1.92 to 1.93, 1 at 2.20 and 1 at 2.55 Å) [CoO₆ octahedron, uneven bonds, angles 84 to 95°]", "Co6": "6 O (4 at 1.93, 1 at 2.21 and 1 at 2.45 Å) [CoO₆ octahedron, uneven bonds, angles 85 to 95°]", "O1, O2, O3 and O4": "2 Co at 1.82 to 1.95 Å (123 to 129° apart) and 2 Sr at 2.41 to 2.51 Å", "O5, O8 and O9": "2 Co (1 at 1.78 to 1.83 and 1 at 2.20 to 2.45 Å) and 4 Sr at 2.55 to 3.09 Å", "O6, O7, O10 and O11": "2 Co at 1.92 to 1.93 Å (169 to 179° apart) and 4 Sr at 2.55 to 2.66 Å", "O12": "2 Co at 1.78 and 2.55 Å and 4 Sr at 2.54 to 3.16 Å"}, "shortest_distances_of_other_pairs_Å": {"Sr–Co": 3.16, "Co–Co": 3.34, "Sr–Sr": 3.51}, "lowest_mixture_of_other_formulas": [{"formula": "Sr3Co2O6", "space_group": "R-3c", "share_of_atoms": 0.611, "formation_energy_eV_per_atom": -2.286, "structure_is_from": "the Materials Project"}, {"formula": "SrCo2O4", "space_group": "Pmmn", "share_of_atoms": 0.389, "formation_energy_eV_per_atom": -1.83, "structure_is_by_analogy": true}], "energy_above_that_mixture_meV_per_atom": 25}, "measured": ["Measured on Sr2Co2O5 (Ima2): volume 13.36 Å³/atom (diffraction)."], "notes_on_the_results": {"notes": ["Another order lies about as low in the rougher runs, and the net moment is small, so the kind of order isn't decided.", "The crystal's relaxation began in space group Pnma with 36 atoms in the primitive cell, and didn't keep that symmetry.", "Through its 9 O, each Sr shares faces with 5 Sr and 4 Co, edges with 2 Co, and corners with 9 Sr and 2 Co. Through their 4 O, Co1 to Co4 each share edges with 4 Sr, and corners with 4 Sr and 4 Co (Co–O–Co 123 to 157°). Through their 6 O, Co5 and Co6 each share faces with 8 Sr, and corners with 6 Co (Co–O–Co 148 to 179°).", "Another structure of this formula, one from the Materials Project in space group Pnma, lies 23 meV per atom below the crystal. That structure has a formation energy of −2.108 eV per atom and 13.3 Å³ per atom, and is listed with 36 atoms in its primitive cell. On its own mesh of k-points, that structure's gap is 1.4 eV in r²SCAN+U (a full calculation may find another magnetic order, and a gap that differs by about 1 eV). The Materials Project or the COD lists a sample in that space group.", "Occupations of the d shells' natural orbitals, out of 1 for each spin, with U = 2.3 eV on Co: Co6, majority 1.00 × 3, 0.97, 0.74 and minority 0.99 × 2, 0.25, 0.13, 0.12; Co5, majority 1.00 × 3, 0.97, 0.73 and minority 0.99 × 2, 0.26, 0.13, 0.12; Co4, majority 1.00, 0.99 × 2, 0.98, 0.96 and minority 1.00, 0.38, 0.28, 0.26, 0.18; Co1, majority 1.00 × 2, 0.99 × 2, 0.98 and minority 0.99, 0.38, 0.26, 0.21, 0.20. Other sites are left out.", "The electrons with a U may settle in several states, and this is the lowest that a search found in this cell. The orbitals with a U have less symmetry than the starting structure, and the atoms were free to follow.", "The crystal comes out as a metal with its U, which suits insulators: a U favours moments, and an order of charges or orbitals that would open a gap can be missed."]}, "run_times": {"relaxation_and_ground_state": ["The learned potential PET-OMat, first guess at the structure, which DFT may not use (36 atoms): 11 s on 4 vCPUs (AMD EPYC).", "r²SCAN+U single point, 4 runs (36 atoms, spin-polarised): from 51 s (12 k-points, light settings) to 77 s (18 k-points) on 4 vCPUs (AMD EPYC), summing to 4.0 min.", "r²SCAN+U single point, 30 runs: from 15 s (36 atoms, 72 k-points, light settings) to 4.4 min (36 atoms, 196 k-points, spin-polarised) on 16 vCPUs, summing to 40 min.", "r²SCAN+U search for the lowest filling of the orbitals, 3 runs (36 atoms, 9 k-points, spin-polarised, light settings): 1.9 to 30 min each on 4 vCPUs (AMD EPYC), summing to 59 min.", "r²SCAN+U relaxation, 7 runs (36 atoms, spin-polarised): from 81 s (100 k-points, 6 steps) to 15 min (100 k-points, 33 steps) on 16 vCPUs (AMD EPYC), summing to 36 min.", "r²SCAN+U single point, 11 runs (36 atoms, spin-polarised): from 95 s to 7.0 min (both of those: 72 k-points, light settings) on 16 vCPUs, summing to 44 min.", "r²SCAN+U relaxation (36 atoms, 100 k-points, spin-polarised, 23 steps): 62 min on 16 vCPUs (AMD EPYC).", "r²SCAN+U single point with band energies, 2 runs (36 atoms, 196 k-points, spin-polarised): 3.6 min (bands at 66 k-points) and 5.6 min (bands at 182 k-points) on 16 vCPUs (AMD EPYC).", "Together these used 55 vCPU-hours."]}}